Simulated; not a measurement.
{"formula": "SrMgIn", "space_group": "Pnma", "property": "Bader charges", "method": {"name": "r²SCAN, with Bader's analysis of the density", "program": "our DFT code", "known_error": "In our tests on over 100 crystals, our DFT code's and VASP's mean charges of an element differed by 0.01 e in the median, and by about 0.3 e at most, in perchlorates, where our DFT code's match a calculation with all the electrons."}, "notes": ["A Bader charge is not an oxidation state: in a salt it's usually smaller, and in an alloy it also counts how the atoms share the space.", "Our own script averages the atoms' charges, and gives any maximum of the density on a bond between two like atoms of a non-metal or metalloid to those atoms.", "Electrons between the atoms, as in an electride, count as an atom's unless the density has a maximum there."], "caution": "The crystal's structure or ground state is in some doubt; see the notes after the results.", "structure": {"cell": {"a": 8.219, "b": 5.025, "c": 8.867}, "sites": [["Sr", "4c", 0.0055, 0.25, 0.1946], ["Mg", "4c", 0.1645, 0.25, 0.5725], ["In", "4c", 0.292, 0.25, 0.8978]], "relaxed_in": "r²SCAN", "starting_structure": "a calculated one from the Open Quantum Materials Database"}, "values": {"mean_charges_e": {"Sr": 1.3, "Mg": 1.14, "In": -2.44}, "mean_basin_volumes_Å3": {"Sr": 22.7, "Mg": 12.6, "In": 56.3}}, "ground_state": {"method": "r²SCAN", "program": "our DFT code", "energy_above_hull_meV_per_atom": 9, "magnetic_order": "none"}, "notes_on_the_results": {"notes": ["The remaining notes are on the crystal's structure and ground state.", "The crystal lies 9 meV per atom above another structure of this formula, one built by analogy with a form of SrMgPt, in space group P4/nmm."]}, "run_times": {"this_property": ["Our DFT code, r²SCAN single point with Bader charges (12 atoms, 224 k-points): 44 s on 4 vCPUs (AMD EPYC)."]}}